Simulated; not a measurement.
{"formula": "C30H37NO6", "space_group": "P1", "property": "refractive index and optical absorption", "method": {"name": "r²SCAN+rVV10 by independent particles, moved to HSE06's gap, without excitons, local fields, phonons or spin–orbit coupling", "program": "dft", "known_error": "In our tests on three crystals of molecules or rare-gas atoms the refractive index was 6 to 9% too high, partly because their relaxed cells are denser than the measured ones."}, "notes": ["Local fields, which are strong in a molecule or a molecular ion, would lower the index most along its bonds, and can halve the birefringence, though they hardly changed a carbonate's.", "The onsets rest on HSE06's gap, which is too narrow in such crystals, and leave out excitons, which lower a real edge and so take back much of that error, or reverse it. In our two tests, that gap lay 0.3 and 0.4 eV above the measured edge of absorption.", "Coordinates of k are in the reciprocal axes of the conventional cell.", "The remaining notes are on the crystal's structure and ground state.", "In a crystal of molecules, the gap in r²SCAN+rVV10 was typically 35 to 45% narrower than by G₀W₀ in our tests."], "caution": "Some of these results are doubtful; see the notes after them.", "structure": {"cell": {"a": 8.192, "b": 8.656, "c": 10.362, "alpha": 78.39, "beta": 67.97, "gamma": 61.96}, "sites": [["C", "1a", 0, 0, 0], ["C", "1a", -0.0015, 0.4451, 0.8515], ["C", "1a", 0.0637, 0.7477, 0.2129], ["C", "1a", 0.0633, 0.3386, 0.5019], ["C", "1a", 0.0681, 0.4235, 0.6153], ["C", "1a", 0.1084, 0.5597, 0.8192], ["C", "1a", 0.125, 0.6442, 0.6689], ["C", "1a", 0.1336, 0.0531, 0.3479], ["C", "1a", 0.1724, 0.8462, 0.9756], ["C", "1a", 0.2061, 0.7205, 0.0821], ["C", "1a", 0.2102, 0.5035, 0.5641], ["C", "1a", 0.2535, 0.157, 0.2875], ["C", "1a", 0.2669, 0.2343, 0.4013], ["C", "1a", 0.2969, 0.1926, 0.7592], ["C", "1a", 0.3081, 0.4471, 0.8388], ["C", "1a", 0.3559, 0.4653, 0.4413], ["C", "1a", 0.3827, 0.3438, 0.3408], ["C", "1a", 0.4174, 0.0319, 0.6698], ["C", "1a", 0.4239, 0.2809, 0.7543], ["C", "1a", 0.4655, 0.0054, 0.0767], ["C", "1a", 0.5, 0.5379, 0.3983], ["C", "1a", 0.6778, 0.1939, 0.1583], ["C", "1a", 0.7202, 0.6178, 0.2123], ["C", "1a", 0.7993, 0.5431, 0.8323], ["C", "1a", 0.8605, 0.029, 0.1327], ["C", "1a", 0.8638, 0.5863, 0.6769], ["C", "1a", 0.8915, 0.901, 0.2384], ["C", "1a", 0.9196, 0.738, 0.655], ["C", "1a", 0.9302, 0.1631, 0.4436], ["C", "1a", 0.9447, 0.2325, 0.5607], ["H", "1a", 0.0142, 0.1228, 0.6254], ["H", "1a", 0.0261, 0.6701, 0.8895], ["H", "1a", 0.0874, 0.651, 0.2967], ["H", "1a", 0.1252, 0.0037, 0.2629], ["H", "1a", 0.1869, 0.2647, 0.2183], ["H", "1a", 0.2111, 0.9397, 0.4069], ["H", "1a", 0.2799, 0.8234, 0.8724], ["H", "1a", 0.2529, 0.1435, 0.8667], ["H", "1a", 0.2838, 0.4123, 0.95], ["H", "1a", 0.3424, 0.6018, 0.063], ["H", "1a", 0.347, 0.6989, 0.6014], ["H", "1a", 0.326, 0.9813, 0.6556], ["H", "1a", 0.3485, 0.1228, 0.4581], ["H", "1a", 0.3512, 0.4178, 0.2474], ["H", "1a", 0.3934, 0.5223, 0.8117], ["H", "1a", 0.3852, 0.1233, 0.0228], ["H", "1a", 0.4123, 0.9076, 0.0855], ["H", "1a", 0.4952, 0.3101, 0.6464], ["H", "1a", 0.5096, 0.0575, 0.5683], ["H", "1a", 0.5159, 0.9293, 0.722], ["H", "1a", 0.5422, 0.187, 0.7947], ["H", "1a", 0.6207, 0.9535, 0.0152], ["H", "1a", 0.659, 0.7484, 0.2505], ["H", "1a", 0.702, 0.661, 0.8937], ["H", "1a", 0.7289, 0.4556, 0.8594], ["H", "1a", 0.7647, 0.6207, 0.0995], ["H", "1a", 0.7601, 0.6082, 0.6254], ["H", "1a", 0.7804, 0.9229, 0.34], ["H", "1a", 0.7992, 0.3151, 0.6284], ["H", "1a", 0.8438, 0.5295, 0.2484], ["H", "1a", 0.8207, 0.8401, 0.7317], ["H", "1a", 0.8498, 0.2723, 0.3835], ["H", "1a", 0.8463, 0.0861, 0.486], ["H", "1a", 0.9302, 0.7997, 0.551], ["H", "1a", 0.9724, 0.0983, 0.9173], ["H", "1a", 0.9957, 0.3787, 0.9538], ["H", "1a", 0.9846, 0.4498, 0.4411], ["O", "1a", 0.2055, 0.763, 0.6434], ["O", "1a", 0.4482, 0.0469, 0.2076], ["O", "1a", 0.5548, 0.5758, 0.4774], ["O", "1a", 0.5732, 0.5539, 0.2603], ["O", "1a", 0.5879, 0.2212, 0.296], ["O", "1a", 0.6187, 0.2919, 0.0677], ["N", "1a", 0.102, 0.3126, 0.7438]], "relaxed_in": "r²SCAN+rVV10", "starting_structure": "a measured one from the Crystallography Open Database"}, "values": {"refractive_index_at_long_wavelengths": 1.69, "electronic_permittivity": 2.85, "refractive_index_at_589_nm": 1.72, "refractive_index_at_589_nm_by_polarisation": {"at 34° from a": 1.63, "at 54° from b": 1.72, "at 45° from c": 1.8}, "birefringence_at_long_wavelengths": 0.149, "birefringence_at_589_nm": 0.173, "abbe_number": 33, "onset_of_direct_absorption_at_1_per_μm_eV": 3.93, "onset_above_band_gap_eV": 0.01, "onset_of_direct_absorption_at_10_per_μm_eV": 3.94, "direct_absorption_at_589_nm_per_μm": 0, "efficiency_of_an_ideal_solar_cell_0.5_μm_thick_by_direct_absorption_percent": 0.1}, "ground_state": {"method": "r²SCAN+rVV10", "program": "dft", "energy_above_hull_meV_per_atom": 168, "magnetic_order": "none"}, "notes_on_the_results": {"notes": ["Every transition is moved up by 1.01 eV, which makes the least direct gap 3.93 eV, as in HSE06. That is also its band gap, to within 0.02 eV.", "The transition across r²SCAN+rVV10's least direct gap, at the zone-boundary point k = (0.5, 0, 0), is weak: its Kane energy 2|p|²/m is 0.08 eV, as a mean over polarisations. The first transition at that point whose mean Kane energy is 1 eV or more lies 2.37 eV higher. But absorption is strong just above that gap, so the transition across the least direct gap doesn't describe the edge.", "Some polarisation reaches 1 per μm at 3.93 eV, but from 4.14 to 4.76 eV none does, and only at 4.83 eV do they all. The first polarisation lies at 54° from c and the last at 14° from b, 66° apart. In between, the strongest absorption falls back to 0.00 per μm, at 4.25 eV.", "Up to 11 eV, the mean ε₂, smoothed by 0.1 eV, has peaks of 1.0 at 5.0 eV, 2.4 at 5.6 eV, 2.2 at 6.4 eV and 0.83 at 8.1 eV.", "A weaker band lies below the main absorption, and the onset at 1 per μm may be either's.", "The remaining notes are on the crystal's structure and ground state.", "Its volume ends 5% smaller than in the measured structure from which it began. The calculation leaves out thermal and zero-point expansion."]}, "run_times": {"this_property": ["HSE06 single point with band energies (74 atoms, 18 k-points, bands at 6 k-points): 54 s on 32 vCPUs (Intel Xeon).", "r²SCAN+rVV10 single point with independent-particle optics (74 atoms, 40 k-points, 258 bands, k·p interpolation between the k-points): 1.9 min on 16 vCPUs (Intel Xeon).", "r²SCAN+rVV10 single point with independent-particle optics (74 atoms, 40 k-points, 1 k-point for the optics, 98 empty bands): 72 s on 16 vCPUs (Intel Xeon).", "Together these used 78 vCPU-minutes."]}}